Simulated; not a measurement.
{"formula": "Ge3As2Te6", "space_group": "R-3m", "property": "relaxed structure and formation energy", "method": {"name": "r²SCAN+rVV10", "program": "dft", "known_error": "On layered crystals in our tests, it missed measured formation enthalpies by 0.08 eV per atom and volumes by 1.9% on average."}, "notes": ["The values with spin–orbit coupling rest on a further run, with no atom moved. All the others leave it out.", "The hull is built from a list of measured and predicted phases of these elements, in the same method. Most of those were relaxed by a learned potential and then loosely by DFT, which in a few left the potential's cell as it was.", "A label such as Ge1 counts that element's sites, in the structure's order.", "The formation energy is relative to diamond Ge, grey As and trigonal Te.", "Our list of phases has no other structure of this formula, so none was compared.", "Its two gaps alone don't show whether spin–orbit coupling has inverted the bands.", "With spin–orbit coupling a gap in r²SCAN+rVV10 is usually too narrow, unless the bands are inverted, so it needn't be nearer the real one than the gap without."], "caution": "Some of these results are doubtful; see the notes after them.", "structure": {"cell": {"a": 4.131, "c": 60.533}, "sites": [["Ge", "3a", 0, 0, 0], ["Ge", "6c", 0, 0, 0.2755], ["As", "6c", 0, 0, 0.4498], ["Te", "6c", 0, 0, 0.0859], ["Te", "6c", 0, 0, 0.1916], ["Te", "6c", 0, 0, 0.362]], "relaxed_in": "r²SCAN+rVV10", "before_relaxation": {"source": "a calculated one from the Materials Project", "space_group": "R-3m", "cell": {"a": 4.18, "c": 61.332}, "sites": [["Ge", "3a", 0, 0, 0], ["Ge", "6c", 0, 0, 0.2747], ["As", "6c", 0, 0, 0.4504], ["Te", "6c", 0, 0, 0.086], ["Te", "6c", 0, 0, 0.1918], ["Te", "6c", 0, 0, 0.3619]]}}, "values": {"formation_energy_eV_per_atom": -0.008, "energy_above_hull_meV_per_atom": 33, "cohesive_energy_eV_per_atom": 3.04, "band_gap_eV": 0.22, "gap_is_direct": false, "least_direct_gap_eV": 0.29, "density_g_per_cm3": 6.31, "volume_Å3_per_atom": 27.1, "magnetic_order": "none", "formation_energy_with_spin_orbit_eV_per_atom": -0.002, "band_gap_with_spin_orbit_eV": 0.09, "least_direct_gap_with_spin_orbit_eV": 0.09, "dimensions_of_bonding": 2, "is_polar": false, "nearest_neighbours_Å": {"As–Te": 2.83, "Ge–Te": 2.93}, "neighbours": {"Ge1": "6 Te at 2.95 Å [GeTe₆ octahedron]", "Ge2": "6 Te (3 at 2.93 and 3 at 2.97 Å) [GeTe₆ octahedron]", "As": "6 Te (3 at 2.83 and 3 at 3.02 Å)", "Te1": "3 Ge at 2.93 Å and 3 As at 3.02 Å", "Te2": "3 As at 2.83 Å", "Te3": "6 Ge (3 at 2.95 and 3 at 2.97 Å)"}, "lowest_mixture_of_other_formulas": [{"formula": "GeTe", "space_group": "R-3m", "share_of_atoms": 0.364, "formation_energy_eV_per_atom": -0.069, "structure_is_from": "Alexandria"}, {"formula": "Te", "share_of_atoms": 0.364}, {"formula": "GeAs2", "space_group": "Pbam", "share_of_atoms": 0.273, "formation_energy_eV_per_atom": -0.059, "structure_is_from": "the Materials Project"}], "energy_above_that_mixture_meV_per_atom": 33}, "measured": ["Measured: density 6.29 g/cm³ (trigonal, X-ray density)."], "notes_on_the_results": {"notes": ["DFT reaches this structure both by itself and after a learned potential has taken the relaxation's first steps. No distortion of lower symmetry was looked for, except any that an order of spins or orbitals brings, so the crystal may be unstable against one.", "With a gap as narrow as this crystal's, r²SCAN+rVV10 can put the wrong valley lowest, as it does in Ge.", "The strongest bonds, judged by their lengths, form layers, and the shortest contact between those is Te–Te at 3.84 Å.", "The relaxed crystal is itself among the listed phases, one from the Materials Project, and the Materials Project or the COD lists a sample in its space group.", "No moments survive from a start with parallel spins.", "The band gap is indirect, from the zone-boundary point k = (0, 0, 1.5) to a point near k = (0.04, 0.04, 1.45). At their nearest, the two edges' k-points lie 0.13 Å⁻¹ apart. The least direct gap lies at the zone-boundary point k = (0, 0, 1.5). Here k is in the reciprocal axes of the conventional cell.", "In r²SCAN+rVV10, a gap as narrow as this crystal's is often half the real one, or less."]}, "run_times": {"relaxation_and_ground_state": ["r²SCAN+rVV10 single point, 3 runs (11 atoms, 49 k-points): from 14 s to 1.8 min (spin-polarised) on 4 vCPUs, summing to 3.2 min.", "r²SCAN+rVV10 relaxation, 4 runs (11 atoms): from 30 s (169 k-points, 4 steps) to 58 s (169 k-points, 6 steps) on 16 vCPUs (AMD EPYC), summing to 3.2 min.", "r²SCAN+rVV10 relaxation, 2 runs (11 atoms, 49 k-points): 58 s (4 steps) and 73 s (6 steps) on 4 vCPUs.", "r²SCAN+rVV10 single point with band energies, 2 runs (11 atoms, 100 k-points): 13 s (bands at 58 k-points) and 14 s (bands at 49 k-points) on 16 vCPUs.", "r²SCAN+rVV10 single point with band energies, 3 runs (11 atoms, 100 k-points): from 20 s (bands at 15 k-points) to 23 s (bands at 18 k-points) on 4 vCPUs (AMD EPYC), summing to 65 s.", "r²SCAN+rVV10+SOC single point with band energies, 2 runs (11 atoms, 49 k-points): 22 s (bands at 10 k-points) and 5.3 min (with a search for the band edges) on 16 vCPUs (AMD EPYC).", "Together these used 2.9 vCPU-hours."]}}